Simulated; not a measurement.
{"formula": "Y3TaO7", "space_group": "C222_1", "property": "point defect", "of": {"defect": "Ta on Y's site", "site": ["Y", "8c", 0.2328, 0.2675, 0.2579]}, "method": {"name": "HSE06 supercell at one k-point, with the atoms held where r²SCAN left them after a search in PBEsol, and corrected for its size", "program": "VASP 6.6.1, with our DFT code for the band gap and the permittivities, and pydefect 0.10.1 for the correction", "known_error": "This sort of defect wasn't checked systematically, but donors' levels deeper than 0.1 eV were 0.3 eV from measured ones on average, and anion vacancies' 0.5 eV."}, "notes": ["Where Ta has a partly filled d or f shell, its levels are less sure, since its structures and spins are r²SCAN's, and a hybrid too can misplace such a shell.", "The remaining notes are on the crystal's structure and ground state.", "In a wide-gap oxide of Ti, V, Nb, Ta, Mo or W, the gap in r²SCAN is typically 0 to 15% below the measured edge of absorption, by our tests."], "caution": "Some of these results are doubtful; see the notes after them.", "structure": {"cell": {"a": 7.505, "b": 10.491, "c": 7.432}, "sites": [["Y", "4a", -0.0324, 0, 0], ["Y", "8c", 0.2328, 0.2675, 0.2579], ["Ta", "4a", 0.4982, 0, 0], ["O", "4b", 0, 0.1396, 0.25], ["O", "4b", 0, 0.433, 0.25], ["O", "4b", 0, 0.8712, 0.25], ["O", "8c", 0.1804, 0.3717, 0.5425], ["O", "8c", 0.2046, 0.3772, 0.9755]], "relaxed_in": "r²SCAN", "starting_structure": "a measured one from the Crystallography Open Database"}, "values": {"host_band_gap_eV": 5.15, "stable_charges": [2, 0, -2, -3, -4], "further_charges_may_be_stable": true, "transition_levels": [{"charges": "+2/0", "above_valence_band_eV": 3.91, "below_conduction_band_eV": 1.24}, {"charges": "0/-2", "above_valence_band_eV": 4.32, "below_conduction_band_eV": 0.83}, {"charges": "-2/-3", "above_valence_band_eV": 4.33, "below_conduction_band_eV": 0.82}, {"charges": "-3/-4", "above_valence_band_eV": 4.41, "below_conduction_band_eV": 0.73}]}, "ground_state": {"method": "r²SCAN", "program": "our DFT code", "energy_above_hull_meV_per_atom": 0, "magnetic_order": "none"}, "notes_on_the_results": {"notes": ["Charges from +2 to −4 were calculated, in a supercell of 66 atoms whose images lie 9.8 Å apart. There, at one mean-value k-point, away from Γ, VASP relaxed 26 defect structures with PBEsol, and then, with r²SCAN, the best at each charge that the defect held. A relaxation stops, often at its first step in the second functional, once it is predicted to gain under 4 meV more in the first or 8 meV in the second, and that gain is counted. One that runs out of steps may have up to 50 meV left. The size correction (after Kumagai and Oba) uses a static permittivity of 22 to 24 by axis. Of two sites it is on the one that is lowest at a charge of +2, by 0.35 eV in PBEsol. Its other charges were started only there, and on another site its levels may differ.", "VASP then ran HSE06 on seven of the defect's structures and on the perfect cell, with the atoms held. Those are the states that were stable in r²SCAN or might become so, and the hybrid hasn't tested any other charge. The valence-band top is the perfect cell's highest level, moved by r²SCAN's step from its k-point to the true top, and the gap of 5.1 eV is HSE06's by our DFT code. These values leave out spin–orbit coupling, which narrows the ground state's gap by 0.07 eV.", "As the Fermi level rises through the gap, the defect's charge goes from +2 to 0, then −2, then −3, then −4. (+2/0) lies 3.91 eV above the valence-band top and 1.24 eV below the conduction-band bottom. It takes more than one electron at once (negative U), and there the charge +1 lies 0.19 eV higher. (0/−2) lies 4.32 eV above the valence-band top and 0.83 eV below the conduction-band bottom. It takes more than one electron at once, but there the charge −1 lies 0.01 eV higher, so near that a negative U isn't shown. (−2/−3) lies 4.33 eV above the valence-band top and 0.82 eV below the conduction-band bottom. (−3/−4) lies 4.41 eV above the valence-band top and 0.73 eV below the conduction-band bottom.", "Counting from the valence-band top, the study from r²SCAN's energies, in the same gap, has (+2/0) at 3.87 eV; (0/−3) at 4.35 eV; (−3/−4) at 4.43 eV.", "At a charge of +2, it has 7 O at 1.93 to 2.33 Å, where Y had 7 O at 2.20 to 2.46 Å. At a charge of 0, it has 7 O at 1.98 to 2.14 Å, where Y had 7 O at 2.20 to 2.46 Å. At a charge of −2, it has 4 O at 1.91 to 2.05 Å, where Y had 7 O at 2.20 to 2.46 Å (of which 3 O are now 2.92 to 3.51 Å away), and lies 0.8 Å off the site. At a charge of −3, with one unpaired electron and 53% of the atoms' spin on one Ta, it has 4 O at 1.98 to 2.08 Å, where Y had 7 O at 2.20 to 2.46 Å (of which 3 O are now 3.08 to 3.59 Å away), and lies 1.0 Å off the site. At a charge of −4, it has 4 O at 2.02 to 2.17 Å, where Y had 7 O at 2.20 to 2.46 Å (of which 3 O are now 3.25 to 3.66 Å away), and lies 1.1 Å off the site.", "Places off the site weren't searched at a charge of +2, and so small an ion may lie lower at one. Only the nearest neighbours are listed, so longer bonds may be left out.", "The charge −3 is stable by only 0.04 eV, which is within this method's error, so it may not be stable at all. In the study in r²SCAN, the last electron at a charge of −2, −3 and −4 is bound hardly more deeply, if at all, than one that traps itself in the perfect crystal, which gains 0.84 eV with its self-interaction avoided. So it may belong or pass to the host, and those charges may not be stable. In such a compound of Ta, HSE06's gap may be too wide as well as too narrow, and the levels' depths err with it.", "Another form of this crystal is 1 meV per atom lower, so this one may be unstable to a distortion that this supercell can't hold."]}, "run_times": {"this_property": ["Our DFT code, r²SCAN single point (22 atoms, 36 k-points): 15 s on 4 vCPUs (AMD EPYC).", "Our DFT code, HSE06 single point with band energies (22 atoms, 3×3×3 k-mesh, bands at 4 k-points): 82 s on 16 vCPUs (AMD EPYC).", "Our DFT code, r²SCAN single point with band energies (22 atoms, 64 k-points, bands at 4 k-points): 20 s on 4 vCPUs (AMD EPYC).", "Our DFT code, r²SCAN DFPT Γ-point phonons, permittivity and Born charges with their ground state (22 atoms, 36 k-points, further k-points of its own for the field's response): 81 s on 16 vCPUs (AMD EPYC).", "pydefect, finite-size charge corrections, 33 runs: 2 to 3 s each on 4 vCPUs, summing to 82 s.", "Its runs, timed or not, include those on the perfect crystal, and the semilocal search for the defect's structures."]}}